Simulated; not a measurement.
{"formula": "Zr0.743Po0.257O2", "space_group": "Fm-3m", "property": "random alloy", "of": {"alloy": "Zr1-xPoxO2", "x": 0.257}, "method": {"name": "r²SCAN on a special quasirandom cell of 105 atoms, at 0 K and without the entropy of mixing; the gap is HSE06's without spin–orbit coupling, self-consistent on one k-point, plus what a dense mesh adds in the end members, and with degenerate band edges averaged", "program": "The DFT code, and icet 4.0 for the arrangement", "known_error": "We have no test against measurement on compounds of Po or At, and in our tests on 56 of Tl, Pb or Bi, HSE06 without spin–orbit coupling missed the measured gap by 0.5 eV on average, and was usually too wide."}, "notes": ["Those differ slightly, which adds to the error of any difference between the runs, and can by itself fail a check.", "The distances are means over each shared site's 8 nearest atoms in the structure that is given, and leave out any bond that the cell has formed since.", "Nearly all the compounds of Po from which the hull is built are copies of like elements' compounds, so a missing competing phase is likelier than usual.", "Polonium has no stable isotope, so this crystal is radioactive."], "caution": "Some of these results are doubtful; see the notes after them.", "values": {"band_gap_eV": 4.54, "band_gap_with_spin_orbit_eV": null, "gap_type": null, "bowing_at_this_x_eV": null, "end_members_gaps_in_this_structure_eV": {"ZrO2": 4.98, "PoO2": 2.58}, "mixing_energy_meV_per_atom": 0.2, "interaction_parameter_eV_per_shared_site": 0.004, "formation_energy_eV_per_atom": -2.999, "density_g_per_cm3": 7.02, "volume_Å3_per_atom": 12.1, "volume_above_vegards_law_percent": 4.3, "mean_lengths_of_the_given_structures_bonds_Å": {"Zr–O": 2.28, "Po–O": 2.4}}, "structure": {"cell": {"a": 5.256}, "sites": [[{"Zr": 0.743, "Po": 0.257}, "4a", 0, 0, 0], ["O", "8c", 0.25, 0.25, 0.25]], "relaxed_in": "r²SCAN", "starting_structure": "one between the relaxed ZrO2 and PoO2, both begun in the structure of ZrO2, which is a measured one from the Crystallography Open Database"}, "ground_state": {"method": "r²SCAN", "program": "dft", "energy_above_hull_meV_per_atom": 61}, "notes_on_the_results": {"notes": ["The cell didn't keep the structure that is given, since its atoms lie 0.38 Å (rms) from their sites, so its values are those of a distorted form.", "The gap lies 0.2 eV above the line between the end members', which may come from a distortion that they weren't free to make, or from so small a cell's lack of the clusters that would narrow it.", "The valence top has only 2% of its weight at X and the conduction bottom has only 3% of its weight at Γ, unlike an end member's, so the gap counts as neither direct nor indirect. It may be narrower in a larger cell.", "The gap with spin–orbit coupling has no value, since the conduction bottom's levels lie 0.19 eV apart in this cell, and the coupling moves them differently. Taken as it stands, the coupling's change of −0.84 eV would give 3.70 eV.", "The bowing has no value, since a band edge is unlike the end members'. Taken as they stand, the gaps would give 2.16 eV.", "That figure is of the gap from X to Γ, which is 4.98 eV in ZrO2 and 4.88 in PoO2.", "By a learned potential, ZrO2 would distort in this structure and gain 6 meV per atom. Its energy and volume leave that out, while the alloy's cell was free to distort, so the mixing energy may be too low, and the departure from Vegard's law may be the distortion's.", "By a learned potential, PoO2 would distort in this structure and gain 33 meV per atom. Its energy and volume leave that out, while the alloy's cell was free to distort, so the mixing energy may be too low, and the departure from Vegard's law may be the distortion's.", "Among measured and predicted phases the hull is of ZrO2 (P2_1/c) and PoO2 (Pbca), and lies 61 meV per atom below the end members in this structure, from which the mixing energy is taken.", "The structure is the supercell's average, in ZrO2's symmetry, and the atoms lie up to 0.84 Å from its sites. A learned potential took the relaxation's first steps, and DFT finished it.", "The formation energy is relative to simple cubic Po, ω-Zr (lower in r²SCAN than its usual form) and O₂ molecules.", "The PoO₂ on the hull lies 73 meV per atom below a measured form, which is in space group Fm-3m (COD 1534201)."]}, "run_times": {"this_property": ["r²SCAN single point, 3 runs (3 atoms): from 3 s (7×7×7 k-mesh, spin-polarised) to 5 s (280 k-points) on 4 vCPUs, summing to 12 s.", "r²SCAN relaxation (3 atoms, 7×7×7 k-mesh, 5 steps): 4 s on 4 vCPUs (Intel Xeon).", "r²SCAN single point with band energies, 2 runs (3 atoms, 7×7×7 k-mesh): 3 s (bands at 5 k-points) and 4 s (bands at 73 k-points) on 4 vCPUs (Intel Xeon).", "The learned potential PET-MAD, first guess at the structure, which DFT may not use (3 atoms): 16 s on 4 vCPUs (AMD EPYC).", "r²SCAN single point, 4 runs (3 atoms): from 2 s (1,024 k-points) to 4 s (7×7×7 k-mesh, spin-polarised) on 4 vCPUs, summing to 13 s.", "r²SCAN relaxation, 3 runs (3 atoms): from 2 s (6×6×6 k-mesh, 2 steps) to 8 s (7×7×7 k-mesh, 13 steps) on 4 vCPUs, summing to 15 s.", "r²SCAN relaxation (105 atoms, 2×2×2 k-mesh, 4 steps): 2.8 min on 16 vCPUs (AMD EPYC).", "r²SCAN single point with band energies, 4 runs (3 atoms): from 2 s (6×6×6 k-mesh, bands at 69 k-points) to 2 s (35 k-points, bands at 7 k-points) on 4 vCPUs, summing to 8 s.", "r²SCAN single point with band energies (105 atoms, 1 k-point, bands at 10 k-points): 3.3 min on 16 vCPUs (AMD EPYC).", "The learned potential PET-MAD, relaxations of the shaken end members, with the choice of their supercell (105 atoms): 9.2 min on 4 vCPUs (AMD EPYC).", "HSE06 single point with band energies, 4 runs (3 atoms, bands at 7 k-points): from 5 s to 8 s (both of those: 35 k-points) on 16 vCPUs (AMD EPYC), summing to 27 s.", "icet and the learned potential PET-MAD, search for a special quasirandom structure, and its relaxation to start DFT from (105 atoms): 5.8 min on 4 vCPUs (AMD EPYC).", "r²SCAN relaxation, unconverged (105 atoms, 2×2×2 k-mesh, 15 steps): 22 min on 16 vCPUs (AMD EPYC).", "r²SCAN single point with band energies (3 atoms, 35 k-points, bands at 7 k-points): 3 s on 4 vCPUs (Intel Xeon).", "r²SCAN+SOC single point with band energies (3 atoms, 35 k-points, bands at 7 k-points): 4 s on 4 vCPUs (Intel Xeon).", "r²SCAN+SOC single point with band energies (3 atoms, 35 k-points, bands at 7 k-points): 6 s on 4 vCPUs (Intel Xeon).", "r²SCAN+SOC single point with band energies (105 atoms, 1 k-point, bands at 2 k-points): 16 min on 16 vCPUs (AMD EPYC).", "HSE06 single point with unfolded bands (105 atoms, 1 k-point, bands at 4 k-points): 39 min on 16 vCPUs (AMD EPYC).", "Together these used 23 vCPU-hours.", "Its runs, timed or not, include those on its pure end members."]}}